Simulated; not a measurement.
{"formula": "NbOCl2", "space_group": "C2/m", "property": "Bader charges", "method": {"name": "r²SCAN+rVV10, with Bader's analysis of the density", "program": "our DFT code", "known_error": "In our tests on over 100 crystals, our DFT code's and VASP's mean charges of an element differed by 0.01 e in the median, and by about 0.3 e at most, in perchlorates, where our DFT code's match a calculation with all the electrons."}, "notes": ["A Bader charge is not an oxidation state: in a salt it's usually smaller, and in an alloy it also counts how the atoms share the space.", "Our own script averages the atoms' charges, and gives any maximum of the density on a bond between two like atoms of a non-metal or metalloid to those atoms."], "caution": "The crystal's structure or ground state is in some doubt; see the notes after the results.", "values": {"mean_charges_e": {"Nb": 2.28, "O": -1.13, "Cl": -0.58}, "mean_basin_volumes_Å3": {"Nb": 11.2, "O": 14.4, "Cl": 27.2}}, "structure": {"cell": {"a": 12.937, "b": 3.83, "c": 6.707, "beta": 105.64}, "sites": [["Nb", "4i", -0.0001, 0, 0.2187], ["O", "4i", 0.4976, 0, 0.2285], ["Cl", "4i", 0.1353, 0, 0.5687], ["Cl", "4i", 0.1562, 0, 0.0828]], "relaxed_in": "r²SCAN+rVV10", "starting_structure": "a calculated one from the Open Quantum Materials Database"}, "ground_state": {"method": "r²SCAN+rVV10", "program": "our DFT code", "energy_above_hull_meV_per_atom": 0, "magnetic_order": "none"}, "notes_on_the_results": {"notes": ["The remaining notes are on the crystal's structure and ground state.", "At its size, the gap in r²SCAN+rVV10 is typically 20 to 40% too narrow, by our tests, and can be under half the real one."]}, "run_times": {"this_property": ["Our DFT code, r²SCAN+rVV10 single point with Bader charges (8 atoms, 240 k-points): 31 s on 4 vCPUs (Intel Xeon)."]}}